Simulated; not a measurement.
{"film": "amorphous InGaZnO₄ of low density (5.24 g/cm³)", "defect": "an oxygen vacancy", "method": "Plane-wave PAW DFT in VASP 6.6.1, with the potentials In_d, Ga_d_GW, Zn, O and H, at 450 eV, in a periodic amorphous cell of about 72 metal atoms, made self-consistent at the one k-point (¼, ¼, ¼). Each run begins with a rough one in PBEsol, which in a charged cell gives a BRMIX warning, as it starts from neutral atoms. Every run is a single point at a structure that r²SCAN relaxed in our DFT code, in a cell that a learned potential had quenched. A defect's structure is a minimum from a search about one site. It needn't be the lowest there, nor its charge the stable one. The cell has one defect for about 100 O, and a uniform background cancels any charge. Its O are matched to the perfect film's by the least movement, which also names any vacant site, and a distance from the defect is from the nearest of that site and its H. r²SCAN and LAK are meta-GGAs, and HSE06 is a screened hybrid. A shift is a core electron's binding energy, as XPS sees it, less its element's mean in the perfect cell. An initial-state shift has no hole, and is that of the depth of r²SCAN's 1s level, for the metals too. A shift with the hole comes from the cost in total energy of taking an electron from one atom's O 1s, In 3d, Ga 2p or Zn 2p shell and out of the cell, while the valence electrons relax, without spin, and the atoms and the other core electrons are held. That cost less the 1s level's depth is set against its mean over eight O, or two atoms of that metal, drawn at random from the perfect cell, and the difference is added to the initial-state shift. A defect's cell is aligned with the perfect one on the levels of the half of the atoms that lie furthest from the defect. The atoms described are any hydroxyl's O, the nearest metal to any H on metal and, where electrons are trapped, the nearby metal or pair of metals whose spheres gain most s electrons in r²SCAN. Beside an H, those must also match the metals that hold the electrons in our DFT code. If that leaves no O or no metal, the most changed one is added, which is that within 4 Å whose 1s level the defect moves most, up or down. In, Ga and Zn count as bonded to O within 2.65, 2.35 and 2.5 Å, and to H within 2.45, 2.2 and 2.25, and H to O within 1.3.", "film's_making": "The film is modelled by 8 cubic, periodic and stoichiometric cells of 168 atoms, with no surface and no hydrogen of their own. A learned potential cooled each from a melt, at 10 K/ps from 1,900 to 700 K, in a swollen box that it then released, which left it less dense, with wider voids. r²SCAN relaxed the cells to zero pressure, though a cube keeps a shear stress of about 1 GPa, and aged them: it put a vacancy (neutral, and +2) or a proton at each O, or a hydride beside each metal atom, relaxed, undid that and relaxed again, and kept any form that was over 0.04 eV lower with no O–O or metal–metal bond. A wider search can still find lower ones. A sputtered or ALD film isn't made so, and its structure may differ.", "known_errors": "An initial-state shift can have the wrong sign beside a defect: in our first 450 or so defects, r²SCAN's hole added 0.4 to 1.0 eV at a hydroxyl, and took 0.3 to 1.0 eV from a metal with trapped electrons, 0.2 ± 0.1 from a hydride's metal and 0.1 ± 0.2 from an O beside a vacancy. Beside a charged defect that was alone, with no free carriers, the shifts would be roughly 0.2 eV higher for each positive charge and lower for each negative one, which can be 100% of them, and that isn't added. The few drawn atoms leave the zero of the shifts with a hole unsure by about 0.04 eV, or 8% of a shift of 0.5 eV. In five defects' cells, a cutoff of 600 eV or four k-points moved r²SCAN's shifts by at most 0.01 eV, or 2% of their mean size. Between gases, such shifts were within about 5% of those of PySCF with all electrons, though each metal had only two or three gases. No larger cell was tried, and no second code has repeated a film.", "lab_check": "Against hydroxyls' measured O 1s shifts in eight crystalline hydroxides and oxyhydroxides, r²SCAN's were 14% (0.16 eV) off on average, mostly too small, which passes our bar of 25%. LAK's and HSE06's were 12% off. In amorphous InGaZnO₄, ZnGa₂O₄ and ZnAl₂O₄, seven separations of O 1s from a metal's line, less the same in that metal's own oxide, were 92% (0.23 eV) off in r²SCAN, which misses that bar, though the sources themselves scatter by 0.1 to 0.3 eV. The shifts of metal–metal bonds in GaSe and InSe had the right sign and were 33% too small, but are too few for a test. No shift at a vacancy or a hydride was checked.", "series": "XPS shifts: oxygen vacancies in amorphous InGaZnO₄ of low density (5.24 g/cm³)", "cell": {"name": "cell 1, site 128", "atoms_with_no_defect": "In24 Ga24 Zn24 O96", "side_Å": 13.43, "film's_density_g/cm³": 5.24}, "charge": "0", "metals_about_the_vacant_site_in_the_perfect_film": "GaZn2", "atoms_within_4_Å_of_the_defect_or_described_below,_by_their_numbers_in_this_cell,_xyz_in_Å": "the vacant site: 0.00 0.00 0.00; Zn 55: -0.21 0.02 -1.38; Zn 70: 0.43 -1.21 0.91; Ga 46: -0.44 1.36 0.77; O 83: 0.09 -1.80 -1.99; O 152: -1.39 2.33 -0.51; O 98: 1.10 2.29 1.21; O 131: -0.04 -0.96 2.88; O 126: -1.54 1.51 2.25; O 92: -0.20 -3.11 0.71; O 138: -1.00 0.85 -2.92; O 86: 2.29 -1.97 1.10; Zn 50: -1.03 -3.11 -1.15; O 129: 2.04 0.31 -2.81; Ga 27: 1.68 -1.56 -2.79; O 78: 3.59 0.60 0.61; Ga 42: 2.73 1.87 1.98; In 15: 3.62 0.20 -1.44; O 104: -2.78 -2.34 1.41", "atoms": [{"line": "O 1s of atom 83", "is": "the most changed O within 4 Å", "neighbours_(and_how_many_O_each_metal_has)": "Ga at 1.80 Å (4 O), Zn at 1.92 Å (4 O), Zn at 1.94 Å (2 O)", "from_the_defect_Å": 2.68, "in_the_perfect_film": "Ga at 1.79 Å (4 O), Zn at 1.91 Å (4 O), Zn at 1.96 Å (4 O)", "moved_from_there_Å": 0.26, "initial-state_shift_in_r²SCAN_eV": -0.14, "of_which_the_change_from_the_perfect_film_eV": 0.23, "shift_with_the_hole_eV": {"r²SCAN": -0.07, "LAK": -0.08, "HSE06": -0.09}}, {"line": "Zn 2p of atom 55", "is": "a metal with a share of the trapped electrons", "neighbours": "O at 1.92 and 1.94 Å; nearest metal Ga at 2.55 Å", "from_the_defect_Å": 1.4, "in_the_perfect_film": "O at 1.86, 1.87, 1.96 and 2.39 Å; nearest metal Ga at 2.71 Å", "moved_from_there_Å": 0.47, "s_electrons_gained_in_r²SCAN": 0.05, "initial-state_shift_in_r²SCAN_eV": 1.01, "of_which_the_change_from_the_perfect_film_eV": 1.09, "shift_with_the_hole_eV": {"r²SCAN": 0.41, "LAK": 0.43, "HSE06": 0.37}}, {"line": "Ga 2p of atom 46", "is": "a metal with a share of the trapped electrons", "neighbours": "O at 1.85, 1.85 and 1.87 Å; nearest metal Zn at 2.55 Å", "from_the_defect_Å": 1.63, "in_the_perfect_film": "O at 1.82, 1.83, 1.83 and 1.85 Å; nearest metal Zn at 3.09 Å", "moved_from_there_Å": 0.2, "s_electrons_gained_in_r²SCAN": 0.05, "initial-state_shift_in_r²SCAN_eV": -0.16, "of_which_the_change_from_the_perfect_film_eV": 0.58, "shift_with_the_hole_eV": {"r²SCAN": -0.59, "LAK": -0.62, "HSE06": -0.64}}], "other_atoms_within_4_Å": {"columns": "the atom (and its neighbours), its distance from the defect in Å, its initial-state shift in r²SCAN, and the change in that from the perfect film, in eV", "rows": ["Zn 70 (3 O, was 4 O) 1.57 0.68 1.12", "O 152 (InGa2) 2.76 -0.61 -0.03", "O 98 (Ga2Zn) 2.81 -0.49 0.05", "O 131 (InGaZn) 3.03 0.03 0.09", "O 126 (In2Ga) 3.12 -0.46 -0.03", "O 92 (GaZn3) 3.20 0.26 -0.01", "O 138 (InGaZn) 3.20 -0.30 -0.13", "O 86 (Ga2Zn) 3.22 -0.15 0.07", "Zn 50 (4 O) 3.47 -0.20 0.10", "O 129 (In2Ga, was In2GaZn) 3.48 0.08 -0.12", "Ga 27 (4 O) 3.61 -0.12 0.05", "O 78 (InGa2Zn) 3.69 -0.15 0.00", "Ga 42 (5 O) 3.86 -0.02 0.00", "In 15 (5 O) 3.90 0.00 -0.04", "O 104 (In2Ga) 3.90 -0.62 0.01"]}, "initial-state_shifts_in_r²SCAN_of_the_cell's_95_O": {"mean_change_from_the_perfect_film_of_the_11_within_4_Å_eV": 0.01, "greatest_eV": {"here": 0.74, "at_the_same_sites_in_the_perfect_film": 0.74}, "number_over_+0.8_eV": {"here": 0, "at_the_same_sites_in_the_perfect_film": 0}}, "mean_seconds_for_one_hole_on_16_vCPUs,_with_the_last_two_starting_from_r²SCAN's_orbitals": {"the start in PBEsol": 361, "r²SCAN": 658, "LAK": 604, "HSE06": 2821}, "run_times": ["r²SCAN ground state, with core levels and field gradients, in VASP, 2 runs (167 to 168 atoms): 649 to 1,159 s each on 16 vCPUs (AMD EPYC).", "single points with a core hole in r²SCAN, then LAK, then HSE06, in VASP, 3 runs (167 atoms): 3,996 to 4,766 s each on 16 vCPUs (AMD EPYC).", "LAK ground state, with core levels and field gradients, in VASP (167 atoms): 999 s on 16 vCPUs (AMD EPYC).", "HSE06 ground state, with core levels and field gradients, in VASP (167 atoms): 6,520 s on 16 vCPUs (Intel Xeon)."]}